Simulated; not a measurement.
{"formula": "TaRh2Cu", "space_group": "Fm-3m", "property": "orbital make-up of the electronic states", "method": {"name": "r²SCAN, with Löwdin's projections of the states", "program": "our DFT code", "known_error": "In our tests on 61 crystals, our DFT code and VASP agreed within 0.05 eV on a centre and 1 point on a share nine times in ten, but another choice of orbitals often changes a share by 10 to 60% of itself, and typically moves a centre by 0.1 eV, or by 0.3 for an early metal's d and 0.7 for a metal's p."}, "notes": ["Our DFT code projects the states on free atoms' orbitals, made orthogonal by Löwdin's method, and our own script averages over energy, so counts and shares are approximate.", "A shell's centre is the mean energy of the middle 80% of its filled states, over all its element's atoms, and its marks are the means around their 10% and 90% points. Its count includes its share of the bonds, so a formally empty shell has one too.", "Energies are from the Fermi level, and states are counted down to −12 eV, or −17 for Ta 5d. A shell may have gaps between its marks, so its centre is a mean and needn't be a level. Weight in a distant band can pull a mark far out, and the centre too.", "Densities of states are of both spins, and are converged to about 5%, except beside narrow peaks and in dips. Those at the Fermi level are averaged over about 0.1 eV, so beside a steep edge they take in its tail.", "The rest of the states lies in shells that aren't named, such as most elements' outer s, or in no orbital, as between the atoms. Most metals' empty p shells aren't projected on, so their neighbours' counts and shares take in part of that weight.", "These states are calculated without spin–orbit coupling, which would split Ta 5d."], "values": {"filled_shells": {"Ta 5d": {"electrons_per_atom": 3.7, "centre_eV": -3.74, "lower_mark_eV": -5.7, "upper_mark_eV": -1.1}, "Rh 4d": {"electrons_per_atom": 8.3, "centre_eV": -3.42, "lower_mark_eV": -5.4, "upper_mark_eV": -1.4}, "Cu 3d": {"electrons_per_atom": 9.7, "centre_eV": -2.74, "lower_mark_eV": -4.5, "upper_mark_eV": -1.5}}, "states_at_the_fermi_level_per_eV_per_atom": 0.23, "mean_states_per_eV_per_atom_in_ranges_from_the_fermi_level": {"−1.5 to 0 eV": 0.64, "−0.3 to 0 eV": 0.13, "0 to 0.3 eV": 0.36, "0 to 1.5 eV": 0.67}, "shares_at_the_fermi_level_percent": {"Rh 4d": 43, "Ta 5d": 35, "Cu 3d": 4, "the rest": 17}, "states_at_the_fermi_level_per_eV_per_atom_of_its_element": {"Ta 5d": 0.33, "Rh 4d": 0.2, "Cu 3d": 0.037}}, "structure": {"cell": {"a": 6.095}, "sites": [["Ta", "4a", 0, 0, 0], ["Rh", "8c", 0.25, 0.25, 0.25], ["Cu", "4b", 0.5, 0.5, 0.5]], "relaxed_in": "r²SCAN", "starting_structure": "a calculated one from the Open Quantum Materials Database"}, "ground_state": {"method": "r²SCAN", "program": "our DFT code", "energy_above_hull_meV_per_atom": 0, "magnetic_order": "none"}, "notes_on_the_results": {"notes": ["Within 1.5 eV of the Fermi level the density of states, per eV and atom and averaged over about 0.1 eV, is highest (1.57) at −1.00 eV. It stays above half of that from −2.33 to −0.83 eV, which reaches beyond those 1.5 eV. Within 1.5 eV of the Fermi level it is lowest (0.11) at −0.25 eV.", "The remaining notes are on the crystal's structure and ground state.", "The crystal's relaxation began in space group Pmmn with 8 atoms in the primitive cell, and ended within 0.03 Å of the higher symmetry of space group Fm-3m."]}, "run_times": {"this_property": ["Our DFT code, r²SCAN single point with density of states (4 atoms, 12×12×12 k-mesh, 22×22×22 k-mesh for the density of states): 11 s on 4 vCPUs (AMD EPYC)."]}}